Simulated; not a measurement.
{"reaction": "ReCp(CO)2(PMe3) → ReCp(CO)2 + PMe3", "what": "Loss of PMe3 from dicarbonyl(cyclopentadienyl)(trimethylphosphine)rhenium as a neutral molecule, in the gas", "ligands": {"Cp": "cyclopentadienyl", "CO": "carbonyl", "PMe3": "trimethylphosphine"}, "about": "Each species is calculated as one uncharged molecule in vacuum, in its lowest form found, whatever its form in a real solid, liquid or vapour. Molecules are chosen to fill series, and some have never been made.", "series": ["Loss of L from ReCp(CO)2L as a neutral molecule, in the gas"], "method": {"program": "The DFT code, in Gaussian basis sets, with all electrons and scalar relativity (X2C).", "structures": "Shapes, conformers and spins were searched with the learned potential OrbMol-v2. The lowest few of each spin were then relaxed in PBE0-D3(BJ), which also gave the harmonic vibrations. That used x2c-TZVPPall on C and H, and the energies' basis on other atoms.", "energies": "Single points on those structures, each with a search for lower electronic states, in x2c-TZVPPall (quadruple zeta from K on) with added diffuse functions, and with no counterpoise correction. Open shells are unrestricted, and so is a singlet where that lowers it. Each species has the spin that is lowest in ωB97M-V, which is the main method. ωB97M(2) is a double hybrid. Its second-order term can fail badly for a partly filled d shell, above all in the first row.", "CCSD(T)": "On restricted Hartree–Fock orbitals, in x2c-TZVPPall, plus MP2's change on going to x2c-QZVPPall with added diffuse functions. Hf to Hg instead have cc-pwCVTZ-PP and cc-pwCVQZ-PP, with core potentials. The valence is correlated, with any shells just under it, and the rest is frozen. It isn't extrapolated to a complete basis.", "thermal_terms": "An ideal gas at 1 bar, of rigid rotors with PBE0-D3(BJ)'s unscaled harmonic vibrations. The entropy of modes under about 100 cm⁻¹ is damped by Grimme's formula. Only one conformer counts, so entropies and free energies of floppy molecules are rough. All the methods share these terms, and the spin–orbit shift.", "charges_and_bond_orders": "Intrinsic charges and spin populations come from the DFT code's own form of intrinsic atomic orbitals, and bond orders are Wiberg–Mayer indices in similar orbitals.", "spin_orbit_coupling": "Its shift is that of self-consistent two-component PBE0, in a triple-zeta basis with spin–orbit core potentials on heavy atoms. A light degenerate radical has its first-order lowering instead, and a free F, Cl or Br atom has its hydride's shift plus that lowering (an atom's from the DFT code's built-in PBE atom)."}, "check_against_measurements": "This reaction counts as unchecked, as the check had too few cases like it. On 25 measured binding enthalpies of neutral ligands (mostly CO on transition metals, and amines and ethers on group 13), ωB97M-V is off by a mean of 13 kJ/mol (12%), and misses the marks that were set beforehand.", "check_of_the_search": "Of 139 random reactions that were searched again, with 2.5 times the effort and other random starts, 0 of 263 species and 2 of 32 saddles came out over 4 kJ/mol lower. The largest fall in a barrier was 41 kJ/mol (13%). The reaction enthalpies moved by a mean of 0.1 kJ/mol (0.04%). That leaves out 1 whose repeat hadn't ended.", "products_less_reactants": {"enthalpy_at_298_K_kJ_per_mol": {"ωB97M-V": 290.0, "PBE0-D3(BJ)": 302.4, "r²SCAN-D4": 296.7, "ωB97M(2)": 307.5, "CCSD(T)": 296.1}, "agreement": "The 5 values agree on its sign. They span 17 kJ/mol, or 6% of ωB97M-V's.", "its_parts_kJ_per_mol": {"ωB97M-V electronic energy": 302.5, "spin–orbit shift": -4.6, "PBE0-D3(BJ) zero-point energy": -7.7, "heating to 298 K": -0.2}, "PBE0-D3(BJ)_entropy_at_298_K_J_per_mol_K": 180, "ωB97M-V_Gibbs_energy_at_1_bar_kJ_per_mol": {"298 K": 236, "500 K": 198, "700 K": 160}, "D3(BJ)_dispersion's_part_of_PBE0's_value_kJ_per_mol": 30.8}, "the_broken_bond_in_PBE0-D3(BJ)": {"ligand": "PMe3", "distances_Å": {"Re–P": 2.314}, "bond_order": 0.73, "relaxed_force_constant_N_per_m": 237, "ligand's_intrinsic_charge_e": 0.36, "ligand's_Bader_charge_e": 0.21, "electronic_energy_to_part_the_unrelaxed_fragments_kJ_per_mol": 329, "their_relaxation_afterwards_kJ_per_mol": {"the rest": -12, "the ligand": -3}}, "ceilings_on_the_rate": {"method": "A rough ceiling, as no path was searched: the equilibrium constant, times the rate at which the two products would rejoin if every collision of hard spheres 5 Å across did so, and at most kT/h. A barrier to rejoining, a change of spin or the need to line up makes the real rate lower, perhaps by powers of ten. It's the forward rate alone, in the high-pressure limit, so a small molecule at a reactor's pressure can be far slower, and a surface far faster. The rates aren't checked against measurements, and an error of 10 kJ/mol changes one 8-fold at 300 °C. The methods share their entropies, whose error can be tenfold too, and isn't in the spread.", "200 °C": {"log10_of_the_rate_per_s": {"ωB97M-V": -12.7, "PBE0-D3(BJ)": -14.1, "r²SCAN-D4": -13.5, "ωB97M(2)": -14.7, "CCSD(T)": -13.4}, "spread_across_methods_in_powers_of_ten": 1.9, "in_ωB97M-V": {"set_by": "the products' parting", "ΔH_kJ_per_mol": 288, "log10_of_the_prefactor_of_exp(−ΔH/RT)_per_s": 19.0}}, "300 °C": {"log10_of_the_rate_per_s": {"ωB97M-V": -7.1, "PBE0-D3(BJ)": -8.3, "r²SCAN-D4": -7.7, "ωB97M(2)": -8.7, "CCSD(T)": -7.7}, "spread_across_methods_in_powers_of_ten": 1.6, "in_ωB97M-V": {"set_by": "the products' parting", "ΔH_kJ_per_mol": 286, "log10_of_the_prefactor_of_exp(−ΔH/RT)_per_s": 19.0}}, "400 °C": {"log10_of_the_rate_per_s": {"ωB97M-V": -3.2, "PBE0-D3(BJ)": -4.2, "r²SCAN-D4": -3.7, "ωB97M(2)": -4.6, "CCSD(T)": -3.7}, "spread_across_methods_in_powers_of_ten": 1.4, "in_ωB97M-V": {"set_by": "the products' parting", "ΔH_kJ_per_mol": 285, "log10_of_the_prefactor_of_exp(−ΔH/RT)_per_s": 18.9}}}, "species": [{"species": "ReCp(CO)2(PMe3)", "name": "dicarbonyl(cyclopentadienyl)(trimethylphosphine)rhenium", "formula": "C10H14O2PRe", "spin": "singlet", "spins_tried": ["singlet", "triplet", "quintet"], "starts_relaxed": {"by the learned potential": 46, "by DFT, until clearly higher": 7}, "in_PBE0-D3(BJ)": {"bonds_to_the_centre": [{"ligand": "Cp", "count": 1, "binds": "by 5 of its 5 possible donor atoms", "distances_Å": {"Re–C": [2.281, 2.281, 2.305, 2.309, 2.31]}, "sum_of_those_bonds'_orders": 1.24, "ligand's_intrinsic_charge_e": -0.35}, {"ligand": "CO", "count": 2, "distances_Å": {"Re–C": 1.888}, "bond_order": 1.27, "relaxed_force_constant_N_per_m": 425, "ligand's_intrinsic_charge_e": -0.21}, {"ligand": "PMe3", "count": 1, "distances_Å": {"Re–P": 2.314}, "bond_order": 0.73, "relaxed_force_constant_N_per_m": 237, "ligand's_intrinsic_charge_e": 0.36}], "angles_degrees": {"C–Re–C": [90], "C–Re–Cp": [127], "C–Re–P": [88], "Cp–Re–P": [125]}, "centre's_charge_e": {"intrinsic": 0.4, "Bader": 1.01}, "dipole_moment_D": 4.96, "highest_filled_level_eV": -5.85, "orbital_gap_eV": 5.43, "zero_point_energy_kJ_per_mol": 570.6, "entropy_at_298_K_J_per_mol_K": 533, "strongest_harmonic_infrared_bands_[cm⁻¹,km/mol]": [[817, 55], [966, 184], [1308, 52], [1981, 1127], [2038, 901]], "atoms_Å": "Re 0.000 0.000 0.000; C 1.612 1.194 -1.087; C 1.219 1.961 0.051; C 1.549 1.207 1.207; C 2.166 -0.004 0.802; C 2.194 -0.014 -0.626; H 1.505 1.491 -2.117; H 0.769 2.941 0.035; H 1.388 1.520 2.227; H 2.557 -0.769 1.452; H 2.606 -0.794 -1.245; C -1.437 0.432 -1.146; O -2.296 0.732 -1.862; C -0.344 -1.835 -0.281; O -0.513 -2.969 -0.448; C -2.102 1.546 2.360; P -1.522 -0.070 1.741; C -0.939 -0.871 3.274; C -3.090 -0.940 1.438; H -2.794 1.432 3.196; H -2.599 2.075 1.547; H -1.247 2.141 2.681; H -0.040 -0.367 3.629; H -0.684 -1.908 3.054; H -1.700 -0.843 4.057; H -3.603 -0.469 0.599; H -2.878 -1.975 1.169; H -3.735 -0.917 2.318"}}, {"species": "ReCp(CO)2", "name": "dicarbonyl(cyclopentadienyl)rhenium", "formula": "C7H5O2Re", "spin": "singlet", "spins_tried": ["singlet", "triplet", "quintet"], "electronic_energies_of_other_low_spins_over_this_one_kJ_per_mol": {"triplet": {"ωB97M-V": 24.9, "PBE0-D3(BJ)": 25.3, "r²SCAN-D4": 21.1, "ωB97M(2)": 41.5}}, "starts_relaxed": {"by the learned potential": 58, "by DFT, until clearly higher": 3}, "in_PBE0-D3(BJ)": {"bonds_to_the_centre": [{"ligand": "Cp", "count": 1, "binds": "by 5 of its 5 possible donor atoms", "distances_Å": {"Re–C": [2.175, 2.175, 2.283, 2.284, 2.301]}, "sum_of_those_bonds'_orders": 1.75, "ligand's_intrinsic_charge_e": -0.24}, {"ligand": "CO", "count": 2, "distances_Å": {"Re–C": 1.898}, "bond_order": 1.25, "relaxed_force_constant_N_per_m": 385, "ligand's_intrinsic_charge_e": -0.16}], "angles_degrees": {"C–Re–C": [91], "C–Re–Cp": [124]}, "centre's_charge_e": {"intrinsic": 0.55, "Bader": 1.07}, "dipole_moment_D": 4.25, "highest_filled_level_eV": -6.11, "orbital_gap_eV": 3.31, "zero_point_energy_kJ_per_mol": 267.4, "entropy_at_298_K_J_per_mol_K": 398, "strongest_harmonic_infrared_bands_[cm⁻¹,km/mol]": [[532, 24], [623, 38], [818, 29], [2007, 1352], [2065, 1058]], "atoms_Å": "Re 0.000 0.000 0.000; C 1.461 1.336 -0.900; C 1.381 1.757 0.468; C 1.803 0.665 1.265; C 2.205 -0.408 0.432; C 1.969 -0.001 -0.923; H 1.239 1.939 -1.766; H 1.062 2.723 0.824; H 1.810 0.649 2.345; H 2.612 -1.351 0.756; H 2.194 -0.573 -1.808; C -1.444 0.913 -0.826; O -2.233 1.532 -1.396; C -0.480 -1.622 -0.862; O -0.664 -2.595 -1.454"}}, {"species": "PMe3", "name": "trimethylphosphine", "formula": "C3H9P", "smiles": "CP(C)C", "spin": "singlet"}], "run_times": ["search over shapes, conformers and spins, with the learned potential OrbMol-v2, 3 runs (13 to 28 atoms): 17 to 370 s each on 4 vCPUs (AMD EPYC).", "PBE0-D3(BJ) relaxations and vibrations, in the DFT code (28 atoms): 1,835 s on 16 vCPUs (AMD EPYC).", "single points in four functionals, with PBE0's charges and bond orders, in the DFT code (28 atoms): 306 s on 16 vCPUs (AMD EPYC).", "PBE0-D3(BJ) relaxations and vibrations, in the DFT code (15 atoms): 1,970 s on 8 vCPUs (AMD EPYC).", "single points in four functionals, with PBE0's charges and bond orders, in the DFT code, 2 runs (15 atoms): 318 to 714 s each on 8 vCPUs (AMD EPYC).", "PBE0-D3(BJ) relaxations and vibrations, in the DFT code (13 atoms): 23 s on 4 vCPUs (AMD EPYC).", "single points in four functionals, with PBE0's charges and bond orders, in the DFT code (13 atoms): 56 s on 4 vCPUs (AMD EPYC).", "PBE0 single points without and with spin–orbit coupling, in the DFT code (28 atoms): 42 s on 16 vCPUs (AMD EPYC).", "CCSD(T) in a triple-zeta basis, and MP2 in a quadruple-zeta one, in the DFT code (28 atoms): 90 s on one H200.", "PBE0 single points without and with spin–orbit coupling, in the DFT code (15 atoms): 28 s on 8 vCPUs (AMD EPYC).", "CCSD(T) in a triple-zeta basis, and MP2 in a quadruple-zeta one, in the DFT code (15 atoms): 425 s on 32 vCPUs (AMD EPYC).", "PBE0 single points without and with spin–orbit coupling, in the DFT code (13 atoms): 5 s on 4 vCPUs (AMD EPYC).", "CCSD(T) in a triple-zeta basis, and MP2 in a quadruple-zeta one, in the DFT code (13 atoms): 18 s on 16 vCPUs (AMD EPYC).", "PBE0-D3(BJ) single points of the two unrelaxed fragments, in the DFT code (15 atoms): 65 s on 8 vCPUs (AMD EPYC)."]}